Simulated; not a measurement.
{"formula": "Cs2BaNpF8", "space_group": "I-4m2", "property": "band gap", "method": {"name": "HSE06, without phonons or spin–orbit coupling", "program": "dft", "known_error": "We have no test on such magnets, and in our tests on four magnetic dioxides of actinides HSE06 missed the measured gap by 0.3 eV on average."}, "notes": ["Spin–orbit coupling, which is left out, splits a partly filled f shell, and may change this gap markedly.", "Coordinates of k are in the reciprocal axes of the conventional cell.", "The remaining notes are on the crystal's structure and ground state.", "A partly filled 5f shell has several states in r²SCAN, and a calculation can end in one that is up to 0.1 eV per atom above the lowest, with another gap and another ranking of the magnetic orders.", "The ground state's moments on neptunium are the spins alone, without the orbital moments that spin–orbit coupling brings. The real moments on neptunium, and their order, may be quite different, or they may vanish.", "r²SCAN puts the filled 5f levels of neptunium too high and the empty ones too low, so the real gap may be much wider than r²SCAN's, as it was by 1.5 to 2 eV in our tests of three dioxides.", "r²SCAN can choose the wrong magnetic order, or give one to a crystal that really has none."], "caution": "The crystal's structure or ground state is in some doubt; see the notes after the results.", "structure": {"cell": {"a": 6.468, "c": 11.635}, "sites": [["Cs", "2a", 0, 0, 0], ["Cs", "2c", 0, 0.5, 0.25], ["Ba", "2b", 0, 0, 0.5], ["Np", "2d", 0, 0.5, 0.75], ["F", "16j", 0.1935, 0.2839, 0.6364]], "relaxed_in": "r²SCAN", "starting_structure": "a calculated one from the Alexandria database"}, "values": {"band_gap_eV": 4.15, "gap_type": "direct", "valence_top_at": "zone-boundary point k = (0, 0, 1)", "conduction_bottom_at": "zone-boundary point k = (0, 0, 1)", "least_direct_gap_eV": 4.15, "band_gap_with_spin_orbit_eV": null}, "ground_state": {"method": "r²SCAN", "program": "dft", "energy_above_hull_meV_per_atom": 27, "band_gap_eV": 1.79, "band_gap_with_spin_orbit_eV": 1.54, "magnetic_order": "ferromagnetic", "kind_of_order_is_decided_in_this_method": false}, "notes_on_the_results": {"notes": ["Both edges belong to the majority spin.", "The valence bands are as high at Γ, to within 0.01 eV.", "HSE06 with spin–orbit coupling isn't set up here for magnets. The change that the coupling makes in r²SCAN would leave a gap of 3.90 eV, but what it does to this partly filled shell there needn't hold in HSE06.", "The remaining notes are on the crystal's structure and ground state.", "The magnetic order is undecided, since the lowest states are too close to rank with confidence."]}, "run_times": {"this_property": ["HSE06 single point with band energies, 2 runs (12 atoms, 32 k-points, bands at 5 k-points, spin-polarised): 2.9 to 3.7 min each on 16 vCPUs (Intel Xeon).", "PBEsol+U single point, 2 runs (12 atoms, 16 k-points, spin-polarised): 9 to 13 s each on 4 vCPUs (Intel Xeon).", "PBEsol+U search for the lowest filling of the orbitals (12 atoms, 16 k-points, spin-polarised, light settings): 28 s on 4 vCPUs (Intel Xeon).", "Together these used 1.8 vCPU-hours."]}}